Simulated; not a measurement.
{"formula": "ScHfRu2", "space_group": "P4/mmm", "property": "optical response and colour of a metal", "method": {"name": "r²SCAN", "program": "dft", "known_error": "In our tests on 21 metals, its reflectance near 633 nm missed the measured one by 4 percentage points in the median, but by 19 to 28 in copper, TiN and AuAl₂, and in an earlier test by 38 in VN."}, "notes": ["The spectrum is that of independent particles, without local fields or spin–orbit coupling. The free electrons' damping isn't calculated, but taken as 0.1 eV. The transitions between bands are smeared by 0.1 eV, and their lifetimes, which would smooth peaks and dips, are left out.", "A reflectance is a flat surface's at normal incidence, and the colour is that of its mirror reflection in daylight. They and ε are means over polarisations. The film is free-standing and has that mean ε, and the sunlight is AM1.5G. The sphere is far smaller than the wavelength, and a value for a range is a mean over photon energy. The dip is the lowest clear local minimum from 390 to 750 nm, and its place is only rough.", "The lowest plasmon is taken as the first energy at which ε₁ rises through zero with an ε₂ under 2, or under 5 if that zero is sharp. The strongest peak of energy loss can lie far higher. Over 8 eV ε₁ often grazes zero, so the plasmon can be many eV wide, and another zero could have counted. Its energy hasn't been tested against measurement."], "values": {"unscreened_plasma_energy_of_free_electrons_eV": 6.28, "least_unscreened_plasma_energy_over_polarisations_eV": 6.14, "polarisation_of_plasmon_and_onset": "none, as they are those of the mean ε", "lowest_plasmon_eV": 12.28, "interband_onset_eV": null, "reflectance_percent": {"450 nm": 43, "550 nm": 48, "633 nm": 49, "650 nm": 48}, "permittivity_at_633_nm": {"ε1": 7.2, "ε2": 19}, "dip_in_reflectance": {"wavelength_nm": 440, "reflectance_percent": 43}, "interband_ε2": {"0.5 eV": 20, "0.75 eV": 9.8, "1 eV": 3.0, "1.25 eV": 3.5, "1.5 eV": 9.7, "2 eV": 19, "3 eV": 15, "5 eV": 15}, "colour_CIELAB": {"L*": 74, "a*": 0, "b*": 4, "C*": 4}, "sunlight_absorbed_by_an_opaque_piece_percent": 45, "daylight_through_a_10_nm_film_percent": 25, "width_of_hyperbolic_range_eV": 0.0, "absorption_of_a_small_sphere_in_water_um2_per_um3": {"400 to 700 nm": 11, "700 to 1350 nm": 8.4}, "mean_interband_ε2_from_800_to_2500_nm": 8.0}, "structure": {"cell": {"a": 4.538, "c": 3.207}, "sites": [["Sc", "1a", 0, 0, 0], ["Hf", "1c", 0.5, 0.5, 0], ["Ru", "2e", 0, 0.5, 0.5]], "relaxed_in": "r²SCAN", "starting_structure": "a calculated one from the Open Quantum Materials Database"}, "ground_state": {"method": "r²SCAN", "program": "dft", "energy_above_hull_meV_per_atom": 0, "magnetic_order": "none"}, "notes_on_the_results": {"notes": ["The free electrons' plasma energy is 6.28 eV (6.1 across c and 6.5 along c). The mean ε₁ first rises through zero at 1.29 eV, but with an ε₂ of 5.9 that is too damped to count as a plasmon. The lowest zero that is sharp, or has little loss, is the plasmon at 12.28 eV.", "Up to 8 eV, the mean ε₂ of the transitions between bands has local peaks of 19 at 1.9 eV and 23 at 4.0 eV. It is already over 1 at 0.3 eV, the lowest energy that is looked at, so no onset is given. A clear window, in which it stays under 1 just above the plasmon, is looked for only where the plasmon lies under 5 eV.", "At 633 nm, depending on the polarisation, it reflects 51% across c and 43% along c, a contrast of 8 points.", "Between 0.5 and 5 eV, a small sphere of it in water absorbs with its most prominent peak at 1.22 eV, where its cross-section for each volume is 22 μm² per μm³ and ε is −2.8 + 5.1i for the polarisation that absorbs most. By 5 eV that cross-section has risen further, to 36. The sphere's plasmon needs ε₁ near −3.5 and a small ε₂.", "From 1.27 eV to 1.34 eV, ε₁ is negative for one polarisation and positive for another. But to count as hyperbolic it has to be larger in size than ε₂ in both, and no such range is 0.05 eV wide. Within that stretch it comes nearest at 1.30 eV, where ε is 2.3 + 5.7i across c and −2.1 + 6.9i along c."]}, "run_times": {"this_property": ["r²SCAN single point with independent-particle optics (4 atoms, 882 k-points, 441-point k-mesh for the optics, 76 bands, k·p interpolation between the k-points): 71 s on 4 vCPUs (Intel Xeon)."]}}